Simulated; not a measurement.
{"formula": "Gd4Cu2O", "space_group": "I4/mmm", "property": "plasma frequency and Fermi velocity", "method": {"name": "r²SCAN", "program": "Our DFT code and BoltzTraP2 26.3.1", "known_error": "In our tests on 28 metals, its plasma frequencies missed the measured ones by 13% in the median and were mostly too high, most of all in the magnets Fe and FeSn, at 1.7 and 2.6 times the measured."}, "notes": ["BoltzTraP2 interpolated the bands from 1125 irreducible k-points. The sums over the Fermi surface are at 300 K, without spin–orbit coupling. The plasma frequency is Drude's, unscreened. All electrons are taken to have one mean free path λ, which isn't calculated. Correlations that make electrons heavier are left out.", "These are the figures of the magnetic order that is given, and can change much with that order.", "The remaining notes are on the crystal's structure and ground state.", "r²SCAN can choose the wrong magnetic order in a metal."], "caution": "The crystal's structure or ground state is in some doubt; see the notes after the results.", "values": {"plasma_frequency_eV": 2.42, "rms_fermi_velocity_1e5_m_per_s": 2.29, "resistivity_times_mean_free_path_1e-16_ohm_m2": 22.9, "lowest_plasma_frequency_eV": 1.89, "highest_plasma_frequency_eV": 2.64, "resistivity_times_mean_free_path_along_best_axis_1e-16_ohm_m2": 20.5, "resistivity_times_mean_free_path_along_worst_axis_1e-16_ohm_m2": 29.9}, "structure": {"cell": {"a": 4.727, "c": 13.9}, "sites": [["Gd", "4c", 0, 0.5, 0], ["Gd", "4e", 0, 0, 0.1871], ["Cu", "4e", 0, 0, 0.3803], ["O", "2a", 0, 0, 0]], "relaxed_in": "r²SCAN", "starting_structure": "a calculated one from the Alexandria database"}, "ground_state": {"method": "r²SCAN", "program": "our DFT code", "energy_above_hull_meV_per_atom": 87, "magnetic_order": "antiferromagnetic", "kind_of_order_is_decided_in_this_method": false}, "repeats": [{"of": "a sum over the Fermi surface", "report": ["Fermi surface at 300 K, on the structure that our DFT code relaxed, by BoltzTraP2 on VASP's bands in r²SCAN without spin–orbit coupling.", "The plasma frequency is 2.58 eV in the ab plane and 1.85 along c, with a root mean square of 2.36. The root-mean-square velocity is 2.21 × 10⁵ m/s. On its own k-mesh and at 300 K, this sum has 0.97 states per eV and atom at the Fermi level.", "With one mean free path for all electrons, the resistivity times that path is 20.8 × 10⁻¹⁶ Ω m² in the ab plane and 30.2 along c, with a harmonic mean of 23.2.", "Each run chooses its own uniform k-mesh, which here has 5,292 points, so part of any difference from another run may be the mesh's."], "run_times": {"this_calculation": ["BoltzTraP2, band interpolation and Boltzmann transport, 4 runs (14 atoms, 14 bands): from 3 s (180 irreducible k-points) to 6 s (462 irreducible k-points) on 4 vCPUs, summing to 19 s."]}}], "notes_on_the_results": {"notes": ["The plasma frequency is 2.64 eV in the ab plane and 1.89 along c, with a root mean square of 2.42. On their own k-mesh, these sums have 0.94 states per eV and atom at the Fermi level.", "The resistivity times λ is 20.5 × 10⁻¹⁶ Ω m² in the ab plane and 29.9 along c, with a harmonic mean of 22.9.", "The remaining notes are on the crystal's structure and ground state.", "The magnetic order is undecided, since the lowest states are too close to rank with confidence."]}, "run_times": {"this_property": ["Our DFT code, r²SCAN single point with band energies, 11 runs (14 atoms, 288 k-points, spin-polarised): from 35 s (bands at 40 k-points) to 96 s (bands at 462 k-points) on 16 vCPUs (AMD EPYC), summing to 13 min.", "BoltzTraP2, band interpolation and Boltzmann transport, 5 runs (14 atoms, 14 bands): from 4 s (40 irreducible k-points) to 21 s (1,125 irreducible k-points) on 4 vCPUs (AMD EPYC), summing to 42 s.", "Together these used 3.5 vCPU-hours."]}}